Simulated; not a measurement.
{"step": "RuH(PF3)2* → Ru(PF3)2* + H*", "face": "Ru(0001)", "about": "Part of a network of reactions for the thermal atomic layer deposition of Ru on itself. The slab was cut from the crystal at rev-vdW-DF2's lattice (a = 2.711, c = 4.276 Å), and is 6.4 Å thick, with its lowest 50% of atoms held. In rev-vdW-DF2's tests of this slab with Cl, CO and an adatom, a finer k-mesh than the energies' moved an energy of adsorption by up to 0.01 eV (0.5%), a wider cell (where the site was the same) by 0.01 eV (0.6%), and more held layers by 0.07 eV (3.3%), where the percentages are of those energies' mean size.", "method": "Plane-wave PAW DFT in our DFT code. rev-vdW-DF2 made the structures and vibrations, from starts that learned potentials proposed, and r²SCAN+rVV10, optB88-vdW and RPBE are single points on those structures. optB88-vdW is close kin to rev-vdW-DF2, so their agreement shows little, and RPBE has no dispersion, so it binds large fragments too weakly. A star marks what is adsorbed. Each fragment is alone in its cell on a clean face, where a film that grows is crowded and rough. Energies are electronic, with no zero-point energy unless they say so. The slab is Ru64, with its lowest 32 atoms held, in a cell of 1.02 nm² by 25 Å, with a dipole correction. Its k-mesh is 2×2 shifted for structures and 3×3 shifted for energies, which are extrapolated from a Gaussian smearing of 0.2 eV. Each energy had a search for lower electronic states. rev-vdW-DF2's also tested for a magnet, and the other methods have spin only where it found one. Wavenumbers are with the slab held still, so by the reduced mass the stretch of a bond to one of its atoms is too low, by up to about half where that atom is much the lighter. Reactants and products are each at their lowest found, and apart, from runs that aren't among those timed here. Atoms count as bonded within 1.22 times the sum of their covalent radii plus 0.1 Å, and hollows of different stacking aren't told apart.", "search": "The learned potential PET-MAD began 18 scans and 40 guesses with the bonds half made, and refined the lowest, which it also tried at 24 other places. Another learned potential climbed from 32 copies of the lowest tops. DFT tried 4 of the lowest paths, and a lower one may exist. Moves between sites and conformers are taken to be faster than the step. One calculator jumped between all these structures, which is the likely cause of any warning on its trajectory's energy.", "known_errors": ["Against 15 barriers of small molecules on Ru, Rh, Ir and NiAl, derived from measurements (three are those of functionals that match molecular beams, one of them RPBE), the mean absolute error was 0.41 eV (46% of the mean size) in rev-vdW-DF2, 0.50 (55%) in r²SCAN+rVV10, 0.35 (39%) in optB88-vdW and 0.16 (18%) in RPBE. On average rev-vdW-DF2 put the 7 from the gas 0.56 eV (77%) too low, the 5 splittings on the surface 0.29 eV (31%) too low and the 3 recombinations 0.28 eV (22%) too high. In rev-vdW-DF2, 29 differences between them of over 0.2 eV (0.87 on average) were 58% off, and 86% had the right sign. So rev-vdW-DF2 missed our pass mark (0.2 eV and 25%, with differences under 50% off and 85% right in sign). RPBE met it. Trends between faces are barely tested. No measured case had a halogen, a precursor or a large ligand, or was on Mo or a silicide.", "In all 26 whole reactions that were checked against tabulated enthalpies (of metal halides, carbonyls and RuO₄), all four methods put the way from the gaseous precursor to the film too far uphill, by a mean 1.6 to 1.9 eV a molecule (47% to 57% of the mean size). Their spread doesn't show this error, and how it's shared among the steps is unknown.", "A random 162 steps were searched again on PET-MAD alone, about three times as hard and from another seed. In rev-vdW-DF2 its top was over 0.1 eV lower (about 14% of a typical barrier) in 24, and that much higher in 11. Only 10 of the lower ones were converged saddles that lead to the products, and those were at most 0.5 eV lower.", "As a test of the program alone, VASP made r²SCAN+rVV10 single points on the same structures for 1099 steps of smaller fragments without spin. Its barriers differed from our DFT code's by a mean 0.004 eV (0.6% of their mean size), and by at most 0.03."], "outcome": "The top is a saddle that was converged on DFT's forces, with a negative curvature along its mode. DFT relaxations from its two sides gave the structures before and after it. Those could stop at 0.05 eV/Å, so either may be a shelf and no true minimum.", "top_above_the_reactants_eV": {"r²SCAN+rVV10": 0.37, "optB88-vdW": 0.28, "RPBE": 0.13}, "reaction_energy_eV": {"r²SCAN+rVV10": -0.15, "optB88-vdW": -0.06, "RPBE": -0.06, "signs": "agree"}, "rates": {"about": "By transition-state theory, at kT/h over the highest in free energy of the top and the two sides, with no tunnelling, diffusion or count of equivalent paths. Where two fragments meet, a constant is per site, and is to be multiplied by both coverages. The adsorbate's atoms vibrate harmonically on a rigid slab, with imaginary modes and those under 50 cm⁻¹ raised to that, which understates the entropy of what is loosely bound.", "°C": [200, 300, 400], "forward": {"rev-vdW-DF2_zero_point_change_to_the_top_eV": 0.0, "rev-vdW-DF2_prefactor_over_the_top_at_300_°C_per_s": "8.4e+12", "log10_rate_constant_per_s": {"rev-vdW-DF2": [9.8, 10.4, 10.8], "r²SCAN+rVV10": [9.1, 9.7, 10.2], "optB88-vdW": [10.0, 10.5, 10.9], "RPBE": [11.5, 11.8, 12.0], "range": [2.4, 2.1, 1.8], "range_without_RPBE": [0.9, 0.8, 0.7]}}, "backward": {"rev-vdW-DF2_zero_point_change_to_the_top_eV": -0.03, "rev-vdW-DF2_prefactor_over_the_top_at_300_°C_per_s": "1.8e+13", "log10_rate_constant_per_s": {"rev-vdW-DF2": [9.5, 10.2, 10.7], "r²SCAN+rVV10": [8.0, 9.0, 9.7], "optB88-vdW": [9.9, 10.5, 11.0], "RPBE": [11.4, 11.8, 12.0], "range": [3.4, 2.8, 2.3], "range_without_RPBE": [1.9, 1.5, 1.3]}}}, "in_rev-vdW-DF2": {"apart": {"RuH(PF3)2*": "Ru to 3 Ru; P to 1 Ru; H to 2 Ru", "Ru(PF3)2*": "Ru to 4 Ru; P to 1 Ru", "H*": "H to 3 Ru"}, "along_the_path": {"before": {"eV_against_the_top_on_the_structures_mesh": -0.15, "parting_Ru1–H10_Å": 2.01, "bonded": "Ru to 3 Ru; H to 3 Ru"}, "top": {"eV_against_the_top_on_the_structures_mesh": 0.0, "parting_Ru1–H10_Å": 2.56, "bonded": "Ru to 3 Ru; H to 2 Ru"}, "after": {"eV_against_the_top_on_the_structures_mesh": -0.05, "parting_Ru1–H10_Å": 3.07, "bonded": "Ru to 3 Ru; H to 3 Ru"}}, "at_the_top": {"bonds_to_the_slab_Å": {"Ru1–Ru(s)": [2.44, 2.62, 2.65], "H10–Ru(s)": [1.81, 1.88]}, "own_bonds_Å": {"Ru1–P3": 2.18, "F2–P3": 1.58, "P3–F4": 1.61, "P3–F5": 1.58, "Ru1–P7": 2.22, "F6–P7": 1.58, "P7–F8": 1.58, "P7–F9": 1.58}, "bader_charge_e": -0.39, "bader_charges_e": {"Ru1": -0.03, "F2": -0.79, "P3": 2.31, "F4": -0.82, "F5": -0.8, "F6": -0.81, "P7": 2.35, "F8": -0.8, "F9": -0.79}, "work_function_eV": {"clean": 5.3, "with_it": 5.57}, "d_band_centre_of_the_bonded_atoms_when_clean_eV": -1.46, "largest_move_of_a_slab_atom_Å": 0.12, "wavenumbers_cm-1": "390i 17 22 27 37 41 54 63 82 127 171 183 194 205 262 276 337 340 349 364 479 491 725 785 801 802 807 826 843 1215", "structure_Å": "Ru1 0.00 0.00 1.97; F2 -1.39 1.28 4.67; P3 -1.65 0.70 3.22; F4 -2.64 1.86 2.74; F5 -2.78 -0.34 3.63; F6 1.89 -2.44 3.27; P7 0.56 -1.59 3.42; F8 -0.44 -2.78 3.66; F9 0.78 -1.18 4.93; H10 2.43 0.35 1.24; Ru(s) -1.31 -0.71 0.04; Ru(s) 1.60 -0.71 0.02; Ru(s) 0.13 1.81 0.04; Ru(s) 2.86 1.72 0.03"}}, "doubts": ["Some of these results are doubtful; see the notes after them."], "notes_on_the_results": {"doubts": ["RuH(PF3)2* has a ligand that touches its Ru only by another atom than the usual P, which is 3.49 Å away.", "RuH(PF3)2* is 0.12 eV higher in rev-vdW-DF2 in the lowest pose found with no bond past the usual limit.", "Ru(PF3)2* has a ligand that touches its Ru only by another atom than the usual P, which is 3.06 Å away."]}, "run_times": ["a search for a fragment's poses with the learned potential PET-MAD (74 atoms): 938 s on 16 vCPUs (AMD EPYC).", "a search for a step's saddles with the learned potential PET-MAD (74 atoms): 768 s on 16 vCPUs (AMD EPYC).", "rev-vdW-DF2 search for a saddle and its ends in our DFT code, with the learned potential PET-MAD choosing the steps, 4 runs (74 atoms): 1,007 to 5,503 s each on 16 vCPUs (AMD EPYC, Intel Xeon).", "rev-vdW-DF2 relaxation of a slab in our DFT code (64 atoms): 29 s on 16 vCPUs (AMD EPYC).", "rev-vdW-DF2 single point on a slab in our DFT code, with a search for lower electronic states, 3 runs (64 to 74 atoms): 18 to 387 s each on 16 vCPUs (AMD EPYC).", "r²SCAN+rVV10 single point on a slab in our DFT code, with a search for lower electronic states, 2 runs (64 to 74 atoms): 115 to 267 s each on 16 vCPUs (AMD EPYC).", "optB88-vdW single point on a slab in our DFT code, with a search for lower electronic states, 2 runs (64 to 74 atoms): 35 to 80 s each on 16 vCPUs (AMD EPYC).", "RPBE single point on a slab in our DFT code, with a search for lower electronic states, 2 runs (64 to 74 atoms): 31 to 120 s each on 16 vCPUs (AMD EPYC, Intel Xeon).", "searches for saddles and their ends with a learned potential, and not DFT (74 atoms): 25 s on one shared H100.", "rev-vdW-DF2 force constants of an adsorbate by finite differences in our DFT code, 2 runs (74 atoms): 657 to 951 s each on 16 vCPUs (AMD EPYC, Intel Xeon)."]}